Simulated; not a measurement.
{"material": "IrSn on AlN(0001)", "family": "contacts to nitride semiconductors", "design": {"semiconductor": "AlN", "face": "(0001)", "contact": "IrSn"}, "name": "IrSn on AlN(0001)", "semiconductor": "AlN", "semiconductor_face": "(0001)", "contact": "IrSn", "contact_structure": "relaxed from COD 1522618", "contact_space_group": "P6_3/mmc", "spin": "none, so any magnetic order is left out", "terminating_element": null, "segregated_element": null, "method": "Periodic cells of alternating semiconductor and contact, each with two interfaces and its own orientation of the contact, which takes the strain. The learned potential PET-MAD chose each cell's endings and arrangement. Our DFT code then relaxed all but the semiconductor's middle in r²SCAN (PAW, 480 eV). A barrier joins r²SCAN's Fermi level to the bulk's HSE06 band edges through the electrostatic potential in that middle, with spin–orbit coupling in the valence edge. It is the named face's, and the interface energy is the mean of that face's and the opposite one's. The interface energy is against the bulk semiconductor and the strained contact, whose strain energy is the learned potential's, at the chemical potentials given, which are in the middle of any range that is left free, and against the pure element for any added atoms. That with no reservoir has each cell at the potentials that favour it least, of those that the two crystals allow. A relaxation has settled once its forces are under 0.12 eV/Å and the next step promises under 0.03 eV, or once they are under 0.35 eV/Å and two steps have gained under 0.03 eV.", "check_against_measurements": {"summary": "This method failed its comparison with measurements on such contacts. Against published electron barriers of 13 contacts on GaN and AlN, it was 1.16 eV off (root mean square), though studies of n-type and p-type layers differ by more than that among themselves. Within one study, the difference between two contacts was 1.00 eV off, which is worse than the 0.42 eV of predicting none. AlGaN₂, BN, most compounds and interface energies are unchecked. That comparison came before the search was made to favour stoichiometric faces, and a rerun of most of its cases was still worse than predicting none. The calculated gaps of GaN and AlN are 3.15 and 5.61 eV, against a measured 3.43 (Liu et al., MRS Proceedings) and 6.02 (Physical Review B 82, 075208, 2010). So these values are this method's, and aren't known to be a real contact's.", "properties": {}}, "notes": ["on this polar face the barrier is rough, as the potential's slope in the semiconductor's middle is followed in a straight line to the face", "every interface is clean and at 0 K; the search lets the outer 3 to 4 Å of each crystal mix, which for a reactive metal can take up most or all of the contact, as that may be only 11 Å thick", "the search is short and can miss the lowest arrangement, and the barriers have no image lowering or band bending", "the k-mesh is shifted to leave out the zone's centre, so states at a band's very edge aren't sampled; a negative barrier means that the Fermi level lies in the band, and its size is rough", "VASP supplied the band edges' small steps from the k-mesh to the true extrema, and the spin–orbit shift", "in choosing the cells, any more or less N than a stoichiometric face has was priced at whichever end of the semiconductor's range of chemical potentials favours it least", "the search could add or remove outer atoms, so the element that meets the contact needn't be the one that usually ends this face"], "electron_barrier_eV": 2.82, "hole_barrier_eV": 2.79, "hse06_band_gap_eV": 5.61, "interface_energy_J_per_m2": 2.18, "interface_energy_with_no_reservoir_J_per_m2": 2.3, "values_are": "means over the cells", "cells_without_a_result": 0, "barrier_standard_error_eV": 0.23, "barrier_standard_error_is": "from these cells' scatter", "chemical_potentials_against_the_elements_eV": {"Al": -1.63, "N": -1.63, "Ir": -0.32, "Sn": -0.32}, "cells": [{"contact_face": "(0001)", "contact_strains_percent": [3.0, 3.0], "area_angstrom2": 58.5, "formula": "Al63Ir19N63Sn22", "electron_barrier_eV": 3.05, "hole_barrier_eV": 2.56, "interface_energy_J_per_m2": 2.17, "rough_electron_barrier_at_the_opposite_face_eV": 2.23, "k_mesh": [4, 4, 1], "largest_force_eV_per_angstrom": 0.079, "relaxation_settled": true, "thickest_mixed_layer_angstrom": 0.0, "contact_atoms": 41, "contact_atoms_over_3.6_angstrom_from_the_semiconductors": 27, "structure_from_the_learned_potential": {"lattice_angstrom": [[-1.553, 8.069, 0.0], [-6.212, -5.38, 0.0], [-1.689, -2.593, 36.921]], "species": ["Sn", "Sn", "Sn", "Sn", "Ir", "Ir", "Ir", "Sn", "Sn", "Sn", "Ir", "Sn", "Sn", "Sn", "N", "N", "N", "N", "N", "N", "N", "Al", "Al", "Al", "Al", "Al", "Al", "Al", "N", "N", "N", "N", "N", "N", "N", "Al", "Al", "Al", "Al", "Al", "Al", "Al", "N", "N", "N", "N", "N", "N", "N", "Al", "Al", "Al", "Al", "Al", "Al", "Al", "N", "N", "N", "N", "N", "N", "N", "Al", "Al", "Al", "Al", "Al", "Al", "Al", "N", "N", "N", "N", "N", "N", "N", "Al", "Al", "Al", "Al", "Al", "Al", "Al", "N", "N", "N", "N", "N", "N", "N", "Al", "Al", "Al", "Al", "Al", "Al", "Al", "N", "N", "N", "N", "N", "N", "N", "Al", "Al", "Al", "Al", "Al", "Al", "Al", "N", "N", "N", "N", "N", "N", "N", "Al", "Al", "Al", "Al", "Al", "Al", "Al", "N", "N", "N", "N", "N", "N", "N", "Al", "Al", "Al", "Al", "Al", "Al", "Al", "Ir", "Ir", "Ir", "Sn", "Sn", "Sn", "Sn", "Ir", "Ir", "Ir", "Ir", "Sn", "Sn", "Sn", "Sn", "Ir", "Ir", "Ir", "Ir", "Sn", "Sn", "Sn", "Sn", "Ir", "Ir", "Ir", "Ir"], "cartesian_positions_angstrom": [[-3.117, 0.91, -15.523], [-3.885, 4.909, -15.524], [-6.951, 2.247, -15.516], [-6.205, -1.79, -15.388], [-1.567, 5.408, -13.942], [-3.855, -1.346, -13.947], [-0.791, 1.317, -13.927], [-1.936, 3.129, -12.485], [-4.852, -3.237, -12.485], [-5.641, 0.105, -12.486], [-4.662, 2.686, -12.367], [-3.633, 5.386, -12.367], [-2.835, 0.446, -12.362], [-7.505, 2.227, -12.36], [-1.563, 2.742, -10.304], [-6.16, -0.023, -10.305], [-4.704, -2.728, -10.306], [-3.159, 5.404, -10.237], [-3.057, 0.028, -10.234], [-1.551, 8.006, -10.234], [-4.659, 2.687, -10.226], [-6.247, -3.598, -9.694], [-4.636, -0.926, -9.693], [-1.543, 4.514, -9.694], [-3.106, 1.834, -9.647], [-4.697, 4.46, -9.648], [-6.174, 1.768, -9.646], [-1.554, -0.901, -9.614], [-6.225, -3.592, -7.804], [-4.649, -0.907, -7.803], [-1.551, 4.495, -7.804], [-3.102, 1.8, -7.769], [-4.668, 4.481, -7.77], [-6.206, 1.784, -7.769], [-1.553, -0.898, -7.751], [-6.205, -0.008, -7.173], [-1.552, 2.698, -7.174], [-4.668, -2.695, -7.174], [-7.761, 2.688, -7.165], [-3.108, 0.002, -7.164], [-3.109, 5.375, -7.164], [-4.659, 2.689, -7.155], [-4.663, -2.691, -5.284], [-6.21, -0.005, -5.284], [-3.109, -0.001, -5.277], [-4.659, 2.689, -5.271], [0.002, 0.001, -5.278], [-1.551, 2.692, -5.284], [-3.105, 5.375, -5.277], [-6.213, -3.587, -4.674], [-1.552, 4.482, -4.674], [-4.66, -0.899, -4.674], [-6.212, 1.79, -4.675], [-1.553, -0.898, -4.677], [-3.104, 1.793, -4.675], [-4.661, 4.483, -4.675], [-6.212, -3.586, -2.781], [-1.553, 4.483, -2.781], [-4.659, -0.897, -2.781], [-6.212, 1.793, -2.781], [-1.553, -0.897, -2.781], [-3.106, 1.793, -2.781], [-4.659, 4.483, -2.781], [-4.659, -2.69, -2.193], [-6.212, 0.0, -2.193], [-3.106, 0.0, -2.193], [-4.659, 2.69, -2.193], [0.0, 0.0, -2.193], [-1.553, 2.69, -2.193], [-3.106, 5.38, -2.193], [-4.659, -2.69, -0.294], [-6.212, 0.0, -0.294], [-3.106, 0.0, -0.294], [-4.659, 2.69, -0.294], [0.0, 0.0, -0.294], [-1.553, 2.69, -0.294], [-3.106, 5.38, -0.294], [-6.212, -3.586, 0.294], [-1.553, 4.483, 0.294], [-4.659, -0.897, 0.294], [-6.212, 1.793, 0.294], [-1.553, -0.897, 0.294], [-3.106, 1.793, 0.294], [-4.659, 4.483, 0.294], [-6.212, -3.586, 2.193], [-1.553, 4.483, 2.193], [-4.659, -0.897, 2.193], [-6.212, 1.793, 2.193], [-1.553, -0.897, 2.193], [-3.106, 1.793, 2.193], [-4.659, 4.483, 2.193], [-4.659, -2.69, 2.781], [-6.212, 0.0, 2.781], [-3.106, 0.0, 2.781], [-4.659, 2.69, 2.781], [0.0, 0.0, 2.781], [-1.553, 2.69, 2.781], [-3.106, 5.38, 2.781], [-4.658, -2.694, 4.685], [-6.21, 0.006, 4.697], [-3.109, 0.001, 4.691], [-4.66, 2.694, 4.685], [0.009, -0.005, 4.687], [-1.556, 2.693, 4.686], [-3.11, 5.377, 4.689], [-6.215, -3.589, 5.253], [-1.554, 4.487, 5.261], [-4.661, -0.907, 5.26], [-6.199, 1.801, 5.279], [-1.549, -0.896, 5.253], [-3.114, 1.8, 5.262], [-4.662, 4.48, 5.276], [-1.544, -0.892, 7.152], [-6.228, -3.596, 7.151], [-3.119, 1.804, 7.17], [-4.666, -0.922, 7.178], [-1.55, 4.497, 7.181], [-4.664, 4.483, 7.2], [-6.179, 1.808, 7.221], [-3.106, -0.001, 7.701], [-1.559, 2.687, 7.722], [-6.197, 0.002, 7.715], [-3.112, 5.4, 7.738], [-7.765, 2.694, 7.739], [-4.692, -2.724, 7.76], [-4.622, 2.713, 7.825], [-3.123, 0.001, 9.582], [-1.58, 2.717, 9.618], [-7.74, 2.682, 9.65], [-3.09, 5.416, 9.653], [-6.171, 0.004, 9.661], [-4.767, -2.776, 9.683], [-4.588, 2.752, 9.845], [-1.57, 4.49, 10.136], [-4.614, -0.979, 10.193], [-6.176, 1.84, 10.199], [-1.555, -0.831, 10.278], [-4.671, 4.63, 10.323], [-6.362, -3.642, 10.343], [-3.007, 1.728, 10.363], [-6.24, 0.03, 11.911], [-3.057, -1.436, 12.146], [-1.642, 0.959, 12.55], [-1.599, 7.1, 13.2], [-0.85, 3.313, 13.254], [-4.138, 0.738, 13.342], [-4.837, 4.476, 13.544], [-5.73, -4.048, 14.596], [-3.11, 2.762, 14.66], [-6.334, 0.065, 14.701], [-2.36, -1.085, 14.681], [-4.754, -1.744, 15.955], [-1.692, 0.986, 16.216], [-5.564, 2.338, 16.02], [-2.471, 5.078, 16.022], [-5.508, -3.928, 17.394], [-2.498, -1.299, 17.465], [-6.329, 0.081, 17.469], [-3.268, 2.842, 17.407], [-4.791, 4.581, 18.872], [-1.691, 7.272, 18.736], [-3.994, 0.561, 18.753], [-0.908, 3.218, 18.745], [-5.603, -3.952, 20.184], [-2.445, -1.211, 20.225], [-6.337, 0.093, 20.211], [-3.21, 2.762, 20.198]]}, "structure_relaxed_in_r2scan": {"lattice_angstrom": [[-1.553, 8.069, 0.0], [-6.212, -5.38, 0.0], [-1.673, -2.64, 36.861]], "species": ["Sn", "Sn", "Sn", "Sn", "Ir", "Ir", "Ir", "Sn", "Sn", "Sn", "Ir", "Sn", "Sn", "Sn", "N", "N", "N", "N", "N", "N", "N", "Al", "Al", "Al", "Al", "Al", "Al", "Al", "N", "N", "N", "N", "N", "N", "N", "Al", "Al", "Al", "Al", "Al", "Al", "Al", "N", "N", "N", "N", "N", "N", "N", "Al", "Al", "Al", "Al", "Al", "Al", "Al", "N", "N", "N", "N", "N", "N", "N", "Al", "Al", "Al", "Al", "Al", "Al", "Al", "N", "N", "N", "N", "N", "N", "N", "Al", "Al", "Al", "Al", "Al", "Al", "Al", "N", "N", "N", "N", "N", "N", "N", "Al", "Al", "Al", "Al", "Al", "Al", "Al", "N", "N", "N", "N", "N", "N", "N", "Al", "Al", "Al", "Al", "Al", "Al", "Al", "N", "N", "N", "N", "N", "N", "N", "Al", "Al", "Al", "Al", "Al", "Al", "Al", "N", "N", "N", "N", "N", "N", "N", "Al", "Al", "Al", "Al", "Al", "Al", "Al", "Ir", "Ir", "Ir", "Sn", "Sn", "Sn", "Sn", "Ir", "Ir", "Ir", "Ir", "Sn", "Sn", "Sn", "Sn", "Ir", "Ir", "Ir", "Ir", "Sn", "Sn", "Sn", "Sn", "Ir", "Ir", "Ir", "Ir"], "cartesian_positions_angstrom": [[-3.097, 0.914, -15.499], [-3.892, 4.945, -15.509], [-6.978, 2.256, -15.486], [-6.212, -1.789, -15.288], [-1.56, 5.406, -13.9], [-3.856, -1.347, -13.907], [-0.791, 1.321, -13.863], [-1.925, 3.142, -12.48], [-4.858, -3.233, -12.483], [-5.638, 0.091, -12.485], [-4.659, 2.693, -12.294], [-3.642, 5.377, -12.376], [-2.854, 0.474, -12.371], [-7.477, 2.225, -12.365], [-1.564, 2.744, -10.272], [-6.161, -0.018, -10.272], [-4.7, -2.724, -10.275], [-3.156, 5.404, -10.223], [-3.059, 0.031, -10.222], [-1.547, 8.012, -10.219], [-4.659, 2.69, -10.18], [-6.247, -3.593, -9.693], [-4.636, -0.923, -9.692], [-1.542, 4.516, -9.69], [-3.099, 1.831, -9.651], [-4.696, 4.47, -9.654], [-6.181, 1.767, -9.65], [-1.553, -0.897, -9.625], [-6.225, -3.593, -7.783], [-4.647, -0.905, -7.782], [-1.552, 4.498, -7.781], [-3.102, 1.8, -7.753], [-4.668, 4.482, -7.754], [-6.206, 1.785, -7.752], [-1.553, -0.897, -7.74], [-6.204, -0.006, -7.176], [-1.552, 2.699, -7.177], [-4.668, -2.694, -7.177], [-7.761, 2.688, -7.168], [-3.106, 0.003, -7.167], [-3.11, 5.378, -7.168], [-4.658, 2.69, -7.163], [-4.663, -2.69, -5.277], [-6.21, -0.004, -5.276], [-3.108, 0.0, -5.27], [-4.659, 2.69, -5.268], [0.002, 0.001, -5.27], [-1.55, 2.692, -5.277], [-3.105, 5.377, -5.27], [-6.212, -3.586, -4.678], [-1.552, 4.483, -4.678], [-4.659, -0.898, -4.678], [-6.211, 1.791, -4.68], [-1.553, -0.897, -4.68], [-3.105, 1.795, -4.68], [-4.661, 4.483, -4.679], [-6.212, -3.586, -2.781], [-1.553, 4.483, -2.781], [-4.659, -0.897, -2.781], [-6.212, 1.793, -2.781], [-1.553, -0.897, -2.781], [-3.106, 1.793, -2.781], [-4.659, 4.483, -2.781], [-4.659, -2.69, -2.193], [-6.212, 0.0, -2.193], [-3.106, 0.0, -2.193], [-4.659, 2.69, -2.193], [0.0, 0.0, -2.193], [-1.553, 2.69, -2.193], [-3.106, 5.38, -2.193], [-4.659, -2.69, -0.294], [-6.212, 0.0, -0.294], [-3.106, 0.0, -0.294], [-4.659, 2.69, -0.294], [0.0, 0.0, -0.294], [-1.553, 2.69, -0.294], [-3.106, 5.38, -0.294], [-6.212, -3.586, 0.294], [-1.553, 4.483, 0.294], [-4.659, -0.897, 0.294], [-6.212, 1.793, 0.294], [-1.553, -0.897, 0.294], [-3.106, 1.793, 0.294], [-4.659, 4.483, 0.294], [-6.212, -3.586, 2.193], [-1.553, 4.483, 2.193], [-4.659, -0.897, 2.193], [-6.212, 1.793, 2.193], [-1.553, -0.897, 2.193], [-3.106, 1.793, 2.193], [-4.659, 4.483, 2.193], [-4.659, -2.69, 2.781], [-6.212, 0.0, 2.781], [-3.106, 0.0, 2.781], [-4.659, 2.69, 2.781], [0.0, 0.0, 2.781], [-1.553, 2.69, 2.781], [-3.106, 5.38, 2.781], [-4.659, -2.694, 4.675], [-6.208, 0.009, 4.682], [-3.108, 0.005, 4.68], [-4.664, 2.698, 4.676], [0.009, -0.004, 4.679], [-1.554, 2.695, 4.677], [-3.112, 5.377, 4.681], [-6.213, -3.588, 5.264], [-1.55, 4.492, 5.267], [-4.662, -0.905, 5.267], [-6.199, 1.8, 5.294], [-1.549, -0.894, 5.259], [-3.116, 1.806, 5.266], [-4.665, 4.482, 5.29], [-1.547, -0.886, 7.145], [-6.227, -3.597, 7.151], [-3.124, 1.817, 7.156], [-4.668, -0.923, 7.16], [-1.541, 4.503, 7.165], [-4.669, 4.485, 7.201], [-6.179, 1.803, 7.217], [-3.117, 0.008, 7.704], [-1.56, 2.694, 7.727], [-6.187, -0.004, 7.759], [-3.109, 5.4, 7.743], [-7.764, 2.69, 7.763], [-4.696, -2.713, 7.798], [-4.629, 2.715, 7.858], [-3.133, 0.023, 9.546], [-1.58, 2.728, 9.598], [-7.75, 2.664, 9.656], [-3.078, 5.41, 9.628], [-6.142, -0.016, 9.679], [-4.767, -2.765, 9.699], [-4.604, 2.748, 9.859], [-1.555, 4.494, 10.141], [-4.547, -0.985, 10.32], [-6.19, 1.81, 10.222], [-1.594, -0.831, 10.282], [-4.664, 4.644, 10.353], [-6.375, -3.645, 10.355], [-2.998, 1.727, 10.349], [-6.297, 0.014, 11.961], [-2.887, -1.576, 12.269], [-1.646, 0.97, 12.484], [-1.715, 7.04, 13.247], [-0.899, 3.268, 13.354], [-4.088, 0.589, 13.339], [-4.868, 4.31, 13.531], [-5.723, -4.112, 14.6], [-3.183, 2.675, 14.706], [-6.319, 0.059, 14.713], [-2.355, -1.059, 14.86], [-4.751, -1.778, 15.963], [-1.668, 1.002, 16.325], [-5.58, 2.309, 16.08], [-2.466, 5.021, 16.025], [-5.494, -3.941, 17.39], [-2.483, -1.364, 17.504], [-6.324, 0.018, 17.454], [-3.277, 2.822, 17.427], [-4.797, 4.53, 18.9], [-1.661, 7.212, 18.717], [-4.018, 0.502, 18.751], [-0.905, 3.195, 18.796], [-5.632, -3.987, 20.167], [-2.416, -1.218, 20.206], [-6.333, 0.062, 20.237], [-3.186, 2.7, 20.194]]}}, {"contact_face": "(10-10)", "contact_strains_percent": [3.8, -4.5], "area_angstrom2": 66.8, "formula": "Al72Ir24N72Sn27", "electron_barrier_eV": 2.59, "hole_barrier_eV": 3.01, "interface_energy_J_per_m2": 2.19, "rough_electron_barrier_at_the_opposite_face_eV": 2.95, "k_mesh": [6, 2, 1], "largest_force_eV_per_angstrom": 0.102, "relaxation_settled": true, "thickest_mixed_layer_angstrom": 0.0, "contact_atoms": 51, "contact_atoms_over_3.6_angstrom_from_the_semiconductors": 36, "structure_from_the_learned_potential": {"lattice_angstrom": [[0.0, 5.38, 0.0], [-12.424, 0.0, 0.0], [6.211, 2.564, 37.743]], "species": ["Ir", "Ir", "Ir", "Ir", "Ir", "Ir", "Sn", "Sn", "Sn", "Sn", "Sn", "Sn", "N", "N", "N", "N", "N", "N", "N", "N", "Al", "Al", "Al", "Al", "Al", "Al", "Al", "Al", "N", "N", "N", "N", "N", "N", "N", "N", "Al", "Al", "Al", "Al", "Al", "Al", "Al", "Al", "N", "N", "N", "N", "N", "N", "N", "N", "Al", "Al", "Al", "Al", "Al", "Al", "Al", "Al", "N", "N", "N", "N", "N", "N", "N", "N", "Al", "Al", "Al", "Al", "Al", "Al", "Al", "Al", "N", "N", "N", "N", "N", "N", "N", "N", "Al", "Al", "Al", "Al", "Al", "Al", "Al", "Al", "N", "N", "N", "N", "N", "N", "N", "N", "Al", "Al", "Al", "Al", "Al", "Al", "Al", "Al", "N", "N", "N", "N", "N", "N", "N", "N", "Al", "Al", "Al", "Al", "Al", "Al", "Al", "Al", "N", "N", "N", "N", "N", "N", "N", "N", "Al", "Al", "Al", "Al", "Al", "Al", "Al", "Al", "N", "N", "N", "N", "N", "N", "N", "N", "Al", "Al", "Al", "Al", "Al", "Al", "Al", "Al", "Ir", "Sn", "Sn", "Sn", "Ir", "Ir", "Ir", "Ir", "Ir", "Sn", "Sn", "Sn", "Sn", "Sn", "Sn", "Ir", "Ir", "Ir", "Ir", "Ir", "Ir", "Sn", "Sn", "Sn", "Sn", "Sn", "Sn", "Ir", "Ir", "Ir", "Ir", "Ir", "Ir", "Sn", "Sn", "Sn", "Sn", "Sn", "Sn"], "cartesian_positions_angstrom": [[-11.071, 1.778, -14.403], [-2.632, 4.542, -14.207], [-6.899, 4.586, -14.203], [-10.855, 4.569, -14.108], [-6.83, 1.911, -13.969], [-2.537, 1.861, -13.963], [-4.718, 0.559, -13.435], [-0.517, 0.393, -12.922], [-8.895, 0.503, -12.859], [-10.566, 2.939, -12.222], [-6.515, 3.446, -11.881], [-2.846, 3.402, -11.878], [-4.657, 2.679, -10.36], [-0.046, 0.058, -10.374], [-9.282, 0.048, -10.328], [-6.212, 5.24, -10.232], [-3.117, 5.245, -10.231], [-1.651, 2.729, -10.223], [-7.678, 2.729, -10.209], [-10.859, 2.758, -10.206], [-0.056, 1.819, -9.742], [-10.882, 4.62, -9.724], [-6.18, 1.661, -9.676], [-3.136, 1.657, -9.668], [-9.258, 1.805, -9.688], [-1.521, 4.527, -9.612], [-4.66, 4.438, -9.596], [-7.804, 4.521, -9.585], [-0.005, 1.814, -7.833], [-10.875, 4.528, -7.82], [-6.196, 1.757, -7.785], [-3.12, 1.758, -7.782], [-9.309, 1.812, -7.798], [-1.53, 4.493, -7.74], [-4.66, 4.445, -7.721], [-7.786, 4.49, -7.72], [-10.874, 2.72, -7.216], [-1.558, 2.686, -7.188], [-7.754, 2.683, -7.172], [-12.416, 0.031, -7.17], [-4.658, 2.655, -7.146], [-9.332, 0.024, -7.159], [-3.104, 5.355, -7.148], [-6.211, 5.356, -7.142], [-9.325, 0.007, -5.274], [-10.873, 2.701, -5.309], [-6.212, 5.374, -5.26], [-7.761, 2.683, -5.281], [-3.105, 5.373, -5.264], [-4.658, 2.676, -5.264], [0.005, 0.01, -5.281], [-1.554, 2.685, -5.291], [-10.873, 4.487, -4.677], [0.003, 1.801, -4.681], [-7.77, 4.481, -4.678], [-9.323, 1.8, -4.681], [-4.658, 4.475, -4.671], [-6.214, 1.786, -4.667], [-1.548, 4.48, -4.681], [-3.102, 1.786, -4.671], [-10.871, 4.483, -2.781], [0.0, 1.793, -2.781], [-7.765, 4.483, -2.781], [-9.318, 1.793, -2.781], [-4.659, 4.483, -2.781], [-6.212, 1.793, -2.781], [-1.553, 4.483, -2.781], [-3.106, 1.793, -2.781], [-9.318, 0.0, -2.193], [-10.871, 2.69, -2.193], [-6.212, 5.38, -2.193], [-7.765, 2.69, -2.193], [-3.106, 5.38, -2.193], [-4.659, 2.69, -2.193], [0.0, 0.0, -2.193], [-1.553, 2.69, -2.193], [-9.318, 0.0, -0.294], [-10.871, 2.69, -0.294], [-6.212, 5.38, -0.294], [-7.765, 2.69, -0.294], [-3.106, 5.38, -0.294], [-4.659, 2.69, -0.294], [0.0, 0.0, -0.294], [-1.553, 2.69, -0.294], [-10.871, 4.483, 0.294], [0.0, 1.793, 0.294], [-7.765, 4.483, 0.294], [-9.318, 1.793, 0.294], [-4.659, 4.483, 0.294], [-6.212, 1.793, 0.294], [-1.553, 4.483, 0.294], [-3.106, 1.793, 0.294], [-10.871, 4.483, 2.193], [0.0, 1.793, 2.193], [-7.765, 4.483, 2.193], [-9.318, 1.793, 2.193], [-4.659, 4.483, 2.193], [-6.212, 1.793, 2.193], [-1.553, 4.483, 2.193], [-3.106, 1.793, 2.193], [-9.318, 0.0, 2.781], [-10.871, 2.69, 2.781], [-6.212, 5.38, 2.781], [-7.765, 2.69, 2.781], [-3.106, 5.38, 2.781], [-4.659, 2.69, 2.781], [0.0, 0.0, 2.781], [-1.553, 2.69, 2.781], [-9.312, -0.0, 4.681], [-10.87, 2.689, 4.698], [-6.21, 5.38, 4.7], [-7.763, 2.691, 4.689], [-3.11, 5.379, 4.699], [-4.661, 2.693, 4.69], [-0.005, -0.001, 4.679], [-1.555, 2.691, 4.684], [-10.87, 4.496, 5.247], [-0.008, 1.788, 5.256], [-7.766, 4.482, 5.269], [-9.31, 1.787, 5.26], [-4.661, 4.48, 5.278], [-6.212, 1.798, 5.267], [-1.552, 4.481, 5.263], [-3.108, 1.8, 5.26], [-10.87, 4.512, 7.149], [-0.01, 1.784, 7.168], [-3.108, 1.808, 7.17], [-9.307, 1.782, 7.175], [-1.549, 4.479, 7.178], [-6.213, 1.801, 7.183], [-7.769, 4.479, 7.188], [-4.66, 4.475, 7.215], [-10.872, 2.713, 7.648], [-3.092, 0.021, 7.718], [-6.224, 0.014, 7.737], [-1.553, 2.687, 7.749], [-0.001, 5.372, 7.755], [-7.767, 2.688, 7.757], [-9.319, 5.37, 7.764], [-4.659, 2.666, 7.772], [-10.872, 2.76, 9.513], [-3.101, 0.046, 9.623], [-6.208, 0.023, 9.657], [-1.52, 2.674, 9.682], [-7.804, 2.676, 9.693], [-0.016, 5.361, 9.705], [-9.307, 5.36, 9.724], [-4.663, 2.667, 9.735], [-4.636, 4.482, 10.069], [-12.329, 1.827, 10.17], [-9.421, 1.83, 10.168], [-1.624, 4.456, 10.254], [-7.702, 4.451, 10.292], [-10.883, 4.451, 10.364], [-6.262, 1.812, 10.367], [-3.062, 1.823, 10.378], [-10.94, 1.999, 12.45], [-0.565, 0.479, 12.617], [-4.73, 0.267, 12.604], [-8.885, 0.496, 12.615], [-2.558, 4.271, 12.722], [-6.915, 4.296, 12.854], [-6.709, 1.813, 12.969], [-2.73, 1.787, 13.011], [-10.93, 4.431, 13.042], [-0.578, 3.11, 14.264], [-8.897, 3.098, 14.29], [-4.722, 3.057, 14.299], [-10.949, 0.332, 15.478], [-2.662, 0.367, 15.422], [-6.814, 0.352, 15.412], [-0.635, 4.404, 16.612], [-4.729, 4.411, 16.569], [-8.865, 4.408, 16.622], [-0.568, 1.713, 16.541], [-4.753, 1.696, 16.595], [-8.89, 1.707, 16.557], [-10.951, 3.057, 17.722], [-2.673, 3.028, 17.69], [-6.804, 3.059, 17.69], [-0.57, 0.386, 18.931], [-4.745, 0.36, 18.932], [-8.921, 0.378, 18.942], [-2.652, 4.394, 20.016], [-6.842, 4.406, 20.029], [-10.964, 4.396, 20.104], [-2.661, 1.701, 20.024], [-6.837, 1.712, 20.005], [-10.954, 1.743, 20.075], [-0.638, 3.099, 21.244], [-4.749, 2.994, 21.086], [-8.851, 3.093, 21.248], [-2.67, 0.327, 22.367], [-6.802, 0.417, 22.366], [-10.954, 0.373, 22.42]]}, "structure_relaxed_in_r2scan": {"lattice_angstrom": [[0.0, 5.38, 0.0], [-12.424, 0.0, 0.0], [6.202, 2.548, 37.772]], "species": ["Ir", "Ir", "Ir", "Ir", "Ir", "Ir", "Sn", "Sn", "Sn", "Sn", "Sn", "Sn", "N", "N", "N", "N", "N", "N", "N", "N", "Al", "Al", "Al", "Al", "Al", "Al", "Al", "Al", "N", "N", "N", "N", "N", "N", "N", "N", "Al", "Al", "Al", "Al", "Al", "Al", "Al", "Al", "N", "N", "N", "N", "N", "N", "N", "N", "Al", "Al", "Al", "Al", "Al", "Al", "Al", "Al", "N", "N", "N", "N", "N", "N", "N", "N", "Al", "Al", "Al", "Al", "Al", "Al", "Al", "Al", "N", "N", "N", "N", "N", "N", "N", "N", "Al", "Al", "Al", "Al", "Al", "Al", "Al", "Al", "N", "N", "N", "N", "N", "N", "N", "N", "Al", "Al", "Al", "Al", "Al", "Al", "Al", "Al", "N", "N", "N", "N", "N", "N", "N", "N", "Al", "Al", "Al", "Al", "Al", "Al", "Al", "Al", "N", "N", "N", "N", "N", "N", "N", "N", "Al", "Al", "Al", "Al", "Al", "Al", "Al", "Al", "N", "N", "N", "N", "N", "N", "N", "N", "Al", "Al", "Al", "Al", "Al", "Al", "Al", "Al", "Ir", "Sn", "Sn", "Sn", "Ir", "Ir", "Ir", "Ir", "Ir", "Sn", "Sn", "Sn", "Sn", "Sn", "Sn", "Ir", "Ir", "Ir", "Ir", "Ir", "Ir", "Sn", "Sn", "Sn", "Sn", "Sn", "Sn", "Ir", "Ir", "Ir", "Ir", "Ir", "Ir", "Sn", "Sn", "Sn", "Sn", "Sn", "Sn"], "cartesian_positions_angstrom": [[-10.93, 1.761, -14.31], [-2.61, 4.523, -14.214], [-6.812, 4.531, -14.202], [-10.901, 4.507, -14.253], [-6.808, 1.868, -14.07], [-2.594, 1.874, -14.052], [-4.703, 0.524, -13.369], [-0.527, 0.446, -13.13], [-8.875, 0.467, -13.076], [-10.653, 3.082, -12.201], [-6.523, 3.361, -11.915], [-2.828, 3.394, -11.896], [-4.66, 2.689, -10.358], [-0.03, 0.037, -10.269], [-9.294, 0.038, -10.266], [-6.209, 5.27, -10.19], [-3.112, 5.254, -10.209], [-1.646, 2.724, -10.231], [-7.68, 2.726, -10.219], [-10.865, 2.767, -10.191], [-0.053, 1.8, -9.736], [-10.88, 4.625, -9.666], [-6.182, 1.672, -9.663], [-3.134, 1.664, -9.674], [-9.266, 1.796, -9.702], [-1.515, 4.524, -9.604], [-4.664, 4.449, -9.604], [-7.799, 4.529, -9.599], [-0.007, 1.818, -7.806], [-10.871, 4.522, -7.762], [-6.199, 1.768, -7.766], [-3.121, 1.762, -7.774], [-9.31, 1.814, -7.79], [-1.54, 4.488, -7.716], [-4.66, 4.446, -7.71], [-7.781, 4.488, -7.711], [-10.873, 2.717, -7.207], [-1.559, 2.686, -7.185], [-7.758, 2.688, -7.175], [-12.42, 0.028, -7.172], [-4.658, 2.661, -7.15], [-9.324, 0.024, -7.163], [-3.108, 5.356, -7.155], [-6.211, 5.358, -7.154], [-9.321, 0.011, -5.263], [-10.872, 2.698, -5.292], [-6.212, 5.374, -5.258], [-7.76, 2.685, -5.273], [-3.106, 5.375, -5.259], [-4.658, 2.678, -5.258], [0.002, 0.012, -5.268], [-1.557, 2.684, -5.279], [-10.872, 4.489, -4.686], [0.002, 1.801, -4.684], [-7.769, 4.482, -4.685], [-9.321, 1.802, -4.684], [-4.659, 4.476, -4.679], [-6.213, 1.786, -4.675], [-1.549, 4.481, -4.688], [-3.103, 1.786, -4.675], [-10.871, 4.483, -2.781], [0.0, 1.793, -2.781], [-7.765, 4.483, -2.781], [-9.318, 1.793, -2.781], [-4.659, 4.483, -2.781], [-6.212, 1.793, -2.781], [-1.553, 4.483, -2.781], [-3.106, 1.793, -2.781], [-9.318, 0.0, -2.193], [-10.871, 2.69, -2.193], [-6.212, 5.38, -2.193], [-7.765, 2.69, -2.193], [-3.106, 5.38, -2.193], [-4.659, 2.69, -2.193], [0.0, 0.0, -2.193], [-1.553, 2.69, -2.193], [-9.318, 0.0, -0.294], [-10.871, 2.69, -0.294], [-6.212, 5.38, -0.294], [-7.765, 2.69, -0.294], [-3.106, 5.38, -0.294], [-4.659, 2.69, -0.294], [0.0, 0.0, -0.294], [-1.553, 2.69, -0.294], [-10.871, 4.483, 0.294], [0.0, 1.793, 0.294], [-7.765, 4.483, 0.294], [-9.318, 1.793, 0.294], [-4.659, 4.483, 0.294], [-6.212, 1.793, 0.294], [-1.553, 4.483, 0.294], [-3.106, 1.793, 0.294], [-10.871, 4.483, 2.193], [0.0, 1.793, 2.193], [-7.765, 4.483, 2.193], [-9.318, 1.793, 2.193], [-4.659, 4.483, 2.193], [-6.212, 1.793, 2.193], [-1.553, 4.483, 2.193], [-3.106, 1.793, 2.193], [-9.318, 0.0, 2.781], [-10.871, 2.69, 2.781], [-6.212, 5.38, 2.781], [-7.765, 2.69, 2.781], [-3.106, 5.38, 2.781], [-4.659, 2.69, 2.781], [0.0, 0.0, 2.781], [-1.553, 2.69, 2.781], [-9.313, -0.0, 4.674], [-10.87, 2.689, 4.693], [-6.212, 5.38, 4.693], [-7.764, 2.69, 4.681], [-3.108, 5.38, 4.692], [-4.661, 2.694, 4.682], [-0.004, -0.001, 4.673], [-1.554, 2.69, 4.678], [-10.871, 4.498, 5.255], [-0.009, 1.786, 5.263], [-7.768, 4.481, 5.272], [-9.309, 1.785, 5.265], [-4.66, 4.48, 5.283], [-6.211, 1.798, 5.27], [-1.55, 4.48, 5.269], [-3.108, 1.801, 5.266], [-10.87, 4.514, 7.145], [-0.011, 1.777, 7.161], [-3.106, 1.808, 7.163], [-9.308, 1.776, 7.166], [-1.545, 4.48, 7.172], [-6.214, 1.804, 7.172], [-7.774, 4.479, 7.178], [-4.662, 4.479, 7.203], [-10.873, 2.71, 7.66], [-3.09, 0.021, 7.736], [-6.23, 0.017, 7.749], [-1.55, 2.686, 7.768], [-0.0, 5.368, 7.788], [-7.77, 2.687, 7.772], [-9.32, 5.366, 7.794], [-4.66, 2.667, 7.787], [-10.871, 2.76, 9.504], [-3.102, 0.047, 9.62], [-6.213, 0.033, 9.643], [-1.519, 2.674, 9.675], [-7.804, 2.679, 9.684], [-0.022, 5.361, 9.726], [-9.304, 5.357, 9.74], [-4.662, 2.663, 9.72], [-4.644, 4.482, 10.072], [-12.321, 1.833, 10.197], [-9.425, 1.833, 10.19], [-1.64, 4.445, 10.29], [-7.686, 4.445, 10.318], [-10.884, 4.437, 10.393], [-6.265, 1.817, 10.393], [-3.058, 1.822, 10.402], [-10.927, 1.979, 12.498], [-0.541, 0.449, 12.598], [-4.714, 0.234, 12.571], [-8.882, 0.457, 12.601], [-2.524, 4.249, 12.793], [-6.902, 4.27, 12.886], [-6.712, 1.761, 12.997], [-2.71, 1.737, 13.02], [-10.919, 4.409, 13.059], [-0.567, 3.05, 14.245], [-8.877, 3.043, 14.265], [-4.706, 3.046, 14.256], [-10.931, 0.301, 15.483], [-2.646, 0.312, 15.41], [-6.797, 0.316, 15.409], [-0.602, 4.36, 16.588], [-4.721, 4.376, 16.559], [-8.84, 4.362, 16.598], [-0.574, 1.674, 16.54], [-4.724, 1.664, 16.543], [-8.865, 1.67, 16.555], [-10.935, 3.004, 17.704], [-2.665, 3.008, 17.675], [-6.775, 3.009, 17.683], [-0.559, 0.348, 18.929], [-4.73, 0.324, 18.916], [-8.896, 0.346, 18.94], [-2.644, 4.355, 20.016], [-6.813, 4.359, 20.024], [-10.941, 4.358, 20.073], [-2.646, 1.671, 20.018], [-6.816, 1.673, 20.022], [-10.939, 1.704, 20.081], [-0.613, 3.049, 21.234], [-4.734, 2.992, 21.115], [-8.843, 3.058, 21.238], [-2.626, 0.316, 22.347], [-6.776, 0.323, 22.372], [-10.931, 0.321, 22.401]]}}], "notes_on_the_results": {"notes": ["the search could add or remove atoms at the chemical potentials given, as if from a reservoir, and the interface energy includes what that gained; had the two crystals been their only source, with pure elements left over, the same cells would give 2.30 J/m², or less if those elements reacted in turn"]}, "run_times": ["structure search with the learned potential PET-MAD, 2 runs (167 to 195 atoms): 821 to 941 s each on 16 vCPUs (AMD EPYC, Intel Xeon).", "r²SCAN relaxation in our DFT code, 2 runs (167 to 195 atoms): 248 to 602 s each on 16 vCPUs (AMD EPYC).", "r²SCAN single point in our DFT code (167 atoms): 474 s on 16 vCPUs (AMD EPYC).", "r²SCAN single point in our DFT code (195 atoms): 143 s on 16 vCPUs (AMD EPYC)."]}